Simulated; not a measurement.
{"formula": "Cu2NiGeSe4", "space_group": "C2", "property": "orbital make-up of the electronic states", "method": {"name": "r²SCAN, with Löwdin's projections of the states", "program": "our DFT code", "known_error": "In our tests on 61 crystals, our DFT code and VASP agreed within 0.05 eV on a centre and 1 point on a share nine times in ten, but another choice of orbitals often changes a share by 10 to 60% of itself, and typically moves a centre by 0.1 eV, or by 0.3 for an early metal's d and 0.7 for a metal's p."}, "notes": ["Our DFT code projects the states on free atoms' orbitals, made orthogonal by Löwdin's method, and our own script averages over energy, so counts and shares are approximate.", "A shell's centre is the mean energy of the middle 80% of its filled states, over all its element's atoms, and its marks are the means around their 10% and 90% points. Its count includes its share of the bonds, so a formally empty shell has one too.", "Energies are from the Fermi level, and states are counted down to −12 eV, or −17 for Ge 4s, Ge 4p and Se 4p. A shell may have gaps between its marks, so its centre is a mean and needn't be a level. Weight in a distant band can pull a mark far out, and the centre too.", "Densities of states are of both spins, and are converged to about 5%, except beside narrow peaks and in dips. Those at the Fermi level are averaged over about 0.1 eV, so beside a steep edge they take in its tail.", "The rest of the states lies in shells that aren't named, such as most elements' outer s, or in no orbital, as between the atoms. Most metals' empty p shells aren't projected on, so their neighbours' counts and shares take in part of that weight.", "These states are calculated without spin–orbit coupling, which would split Se 4p.", "The remaining notes are on the crystal's structure and ground state.", "r²SCAN can give a metal moments that are too large, or that the real one lacks, and can choose the wrong order."], "caution": "The crystal's structure or ground state is in some doubt; see the notes after the results.", "values": {"filled_shells": {"Cu 3d": {"electrons_per_atom": 9.7, "centre_eV": -2.31, "lower_mark_eV": -4.0, "upper_mark_eV": -1.1}, "Ni 3d": {"electrons_per_atom": 8.6, "centre_eV": -2.61, "lower_mark_eV": -4.5, "upper_mark_eV": -1.1}, "Ge 4s": {"electrons_per_atom": 1.4, "centre_eV": -10.01, "lower_mark_eV": -15.0, "upper_mark_eV": -5.2}, "Ge 4p": {"electrons_per_atom": 2.2, "centre_eV": null, "lower_mark_eV": null, "upper_mark_eV": -1.9}, "Se 4p": {"electrons_per_atom": 4.7, "centre_eV": -3.94, "lower_mark_eV": -6.2, "upper_mark_eV": -1.0}}, "states_at_the_fermi_level_per_eV_per_atom": 0.098, "mean_states_per_eV_per_atom_in_ranges_from_the_fermi_level": {"−1.5 to 0 eV": 0.71, "−0.3 to 0 eV": 0.2, "0 to 0.3 eV": 0.41, "0 to 1.5 eV": 0.27}, "shares_at_the_fermi_level_percent": {"Ni 3d": 42, "Se 4p": 33, "Cu 3d": 13, "Ge 4s": 4, "Ge 4p": 2, "the rest": 6}, "states_at_the_fermi_level_per_eV_per_atom_of_its_element": {"Cu 3d": 0.05, "Ni 3d": 0.33, "Ge 4s": 0.029, "Ge 4p": 0.013, "Se 4p": 0.065}}, "structure": {"cell": {"a": 12.202, "b": 5.554, "c": 11.125, "beta": 116.73}, "sites": [["Cu", "4c", 0.2492, 0, 0.1273], ["Cu", "4c", 0.2493, 0.4982, 0.3752], ["Ni", "4c", 0.012, 0.0039, 0.7569], ["Ge", "2a", 0, 0.5159, 0], ["Ge", "2b", 0, 0.4862, 0.5], ["Se", "4c", 0.1254, 0.2358, 0.4334], ["Se", "4c", 0.1247, 0.7453, 0.6851], ["Se", "4c", 0.125, 0.7587, 0.1941], ["Se", "4c", 0.1284, 0.2589, 0.9431]], "relaxed_in": "r²SCAN", "starting_structure": "a calculated one from the Alexandria database"}, "ground_state": {"method": "r²SCAN", "program": "our DFT code", "energy_above_hull_meV_per_atom": 30, "magnetic_order": "antiferromagnetic"}, "notes_on_the_results": {"notes": ["Part of Ge 4p lies far down, among the s bands, which pull its lower mark down to −14.0 eV, and can pull its centre too, which comes out at −6.15 eV, so neither is given as a value.", "Within 1.5 eV of the Fermi level the density of states, per eV and atom and averaged over about 0.1 eV, is highest (1.30) at the lower end of that range. Within 1.5 eV of the Fermi level it is lowest (0.034) at +0.80 eV.", "The remaining notes are on the crystal's structure and ground state.", "The crystal's relaxation began in space group I-42m with 8 atoms in the primitive cell, and didn't keep that symmetry.", "The ground state's bands, in r²SCAN, touch or overlap only slightly, and that functional can close a real gap."]}, "run_times": {"this_property": ["Our DFT code, r²SCAN single point with density of states (32 atoms, 147 k-points, 864-point k-mesh for the density of states, spin-polarised): 44 min on 16 vCPUs (AMD EPYC)."]}}